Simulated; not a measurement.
{"formula": "LaCuW2O8", "space_group": "P-1", "property": "Seebeck coefficient against doping and temperature", "of": {"carriers": "electrons"}, "method": {"name": "Boltzmann equation at a constant relaxation time, on r²SCAN's bands with spin–orbit coupling", "program": "The DFT code and BoltzTraP2 26.3.1", "known_error": "In our only tests with gaps over 1 eV in r²SCAN, on three oxides and TiCoSb, whose gaps reach 2.2 eV, it fell short of all 14 measured coefficients, typically by a third."}, "notes": ["BoltzTraP2 interpolated the bands from 196 k-points that symmetry leaves distinct, and misses further points near the edges by about 1 meV.", "Each mass is that of one parabolic band with as many electrons and the same conductivity or Seebeck coefficient. Those are of the electrons alone, and count the undoped crystal's own among them.", "The values without an axis are for grains of all orientations side by side. In so low a symmetry the axes are the conductivity's principal ones, which are found anew at each doping and temperature.", "While one sign of carrier conducts, the coefficient depends on how the relaxation time changes with energy, and not on its length. The second set of values has scattering in proportion to the density of states, which in doped crystals missed measurements by more, nearly always falling short, and sometimes had the wrong sign.", "The highest power factor is sought among the dopings of 10¹⁷ to 10²¹ per cm³ that give the coefficient the carriers' own sign, and leave the Fermi level within 0.5 eV of the gap.", "Doping only moves the Fermi level in the static crystal's bands, which is crude at 10²¹ per cm³. Phonon drag and polarons are left out, and whether the crystal can be so doped or so heated isn't calculated.", "The remaining notes are on the crystal's structure and ground state.", "r²SCAN binds monovalent Cu in oxides too weakly against divalent Cu and the metal, by about 0.1 eV for each Cu atom in our test against measurement. So it makes Cu₂O unstable against CuO and Cu, though the real one is stable.", "r²SCAN puts Cu's and Ag's filled d levels too high, so such a compound's gap is typically 0.8 to 1.5 eV too narrow, and can close."], "caution": "Some of these results are doubtful; see the notes after them.", "structure": {"cell": {"a": 7.235, "b": 7.453, "c": 7.653, "alpha": 115.33, "beta": 115.44, "gamma": 90.98}, "sites": [["La", "2i", 0.1797, 0.2823, 0.4537], ["Cu", "2i", 0.2252, 0.6914, -0.0341], ["W", "2i", 0.2703, 0.2999, 0.0312], ["W", "2i", 0.3565, 0.9002, 0.7074], ["O", "2i", 0.052, 0.3092, 0.0883], ["O", "2i", 0.1495, 0.9962, 0.8041], ["O", "2i", 0.1802, 0.6476, 0.5567], ["O", "2i", 0.1987, 0.371, 0.8189], ["O", "2i", 0.2942, 0.9856, 0.5136], ["O", "2i", 0.3883, 0.1683, 0.2531], ["O", "2i", 0.4611, 0.5292, 0.2636], ["O", "2i", 0.4814, 0.8261, 0.0116]], "relaxed_in": "r²SCAN", "starting_structure": "a measured one from the Crystallography Open Database"}, "values": {"net_doping_per_cm3": [1e+18, 1e+19, 1e+20, 1e+21], "seebeck_coefficient_microvolt_per_K": {"300 K": [-704, -506, -308, -113], "600 K": [-741, -543, -344, -138], "900 K": [-706, -562, -363, -159]}, "seebeck_coefficient_with_scattering_by_density_of_states_microvolt_per_K": {"300 K": [-660, -462, -266, -82], "600 K": [-720, -522, -323, -122], "900 K": [-690, -549, -350, -149]}, "seebeck_coefficient_by_axis_microvolt_per_K": {"best conducting": {"300 K": [-708, -510, -312, -115], "600 K": [-741, -543, -344, -137], "900 K": [-723, -558, -359, -153]}, "second": {"300 K": [-705, -506, -308, -111], "600 K": [-744, -546, -346, -142], "900 K": [-750, -571, -372, -171]}, "third": {"300 K": [-676, -478, -281, -95], "600 K": [-733, -535, -336, -136], "900 K": [-466, -566, -371, -173]}}, "conductivity_over_relaxation_time_1e18_per_ohm_m_s": {"300 K": [0.0062, 0.062, 0.61, 5.1], "600 K": [0.0039, 0.039, 0.39, 3.3], "900 K": [0.0029, 0.027, 0.27, 2.3]}, "conductivity_over_relaxation_time_by_axis_1e18_per_ohm_m_s": {"best conducting": {"300 K": [0.013, 0.13, 1.2, 11], "600 K": [0.0081, 0.081, 0.8, 6.8], "900 K": [0.0059, 0.056, 0.55, 4.7]}, "second": {"300 K": [0.0042, 0.042, 0.42, 3.5], "600 K": [0.0027, 0.027, 0.26, 2.2], "900 K": [0.002, 0.019, 0.19, 1.6]}, "third": {"300 K": [0.0017, 0.017, 0.16, 1.1], "600 K": [0.00094, 0.0093, 0.091, 0.73], "900 K": [0.00081, 0.0065, 0.064, 0.55]}}, "undoped_seebeck_coefficient_microvolt_per_K": {"900 K": -59}, "undoped_seebeck_coefficient_with_scattering_by_density_of_states_microvolt_per_K": {"900 K": -37}, "undoped_seebeck_coefficient_by_axis_microvolt_per_K": {"best conducting": {"900 K": -147}, "second": {"900 K": 399}, "third": {"900 K": -773}}, "undoped_conductivity_over_relaxation_time_1e18_per_ohm_m_s": {"900 K": 0.00097}, "undoped_conductivity_over_relaxation_time_by_axis_1e18_per_ohm_m_s": {"best conducting": {"900 K": 0.0017}, "second": {"900 K": 0.00088}, "third": {"900 K": 0.00035}}, "undoped_carriers_of_each_sign_per_cm3": {"900 K": 1.9e+17}, "fermi_level_above_the_conduction_band_bottom_eV": {"300 K": [-0.16, -0.1, -0.04, 0.04], "600 K": [-0.37, -0.25, -0.13, 0.01], "900 K": [-0.59, -0.41, -0.23, -0.04]}, "conductivity_mass_in_electron_masses": {"300 K": [4.5, 4.5, 4.6, 5.5], "600 K": [7.2, 7.2, 7.3, 8.7], "900 K": [10, 10, 10, 12]}, "seebeck_mass_in_electron_masses": {"300 K": [5.1, 5.1, 5.0, 4.2], "600 K": [3.4, 3.4, 3.3, 2.7], "900 K": [2.6, 2.6, 2.6, 2.2]}, "highest_power_factor_over_relaxation_time_1e10_W_per_m_K2_s": {"300 K": 8.3, "600 K": 7.3, "900 K": 6.3}, "doping_at_that_power_factor_per_cm3": {"300 K": 4e+20, "600 K": 5e+20, "900 K": 6e+20}, "seebeck_coefficient_at_that_power_factor_microvolt_per_K": {"300 K": -184, "600 K": -202, "900 K": -201}, "gap_of_these_bands_eV": 1.45}, "ground_state": {"method": "r²SCAN", "program": "dft", "energy_above_hull_meV_per_atom": 13, "magnetic_order": "none"}, "notes_on_the_results": {"notes": ["The undoped crystal's own electrons and holes change the coefficient by 10 μV/K or more up to 10¹⁸ per cm³ at 900 K, and the second set's often at heavier doping and lower temperature too. Those values hang on the gap, and on giving electrons and holes the same relaxation time. r²SCAN usually makes a gap too narrow. HSE06 gives these bands a gap of 2.64 eV.", "The bands have a gap of 1.45 eV, against a gap of 1.50 eV without spin–orbit coupling. r²SCAN puts empty f bands too low and filled ones too high, so these results would be unreliable if the narrow f bands of La lay near a band edge, which this calculation doesn't tell.", "Within 0.3 eV of their bottom, the conduction bands have minima at a point near k = (0.28, −0.22, 0.25) (2 valleys), at Γ (one valley, 0.25 eV higher) and at the zone-boundary point k = (0.5, 0, −0.5) (one valley, 0.26 eV higher). Here k is in the reciprocal axes of the conventional cell. Valleys with a barrier of under 15 meV between them count as one.", "The undoped values hang on the gap, and the coefficient above all on the assumption that electrons and holes have the same relaxation time. At 300 and 600 K the gap is too wide for the sums to give them."]}, "run_times": {"this_property": ["r²SCAN+SOC single point with band energies, 2 runs (24 atoms, 36 k-points): 47 s (bands at 63 k-points) and 88 s (bands at 173 k-points) on 16 vCPUs (AMD EPYC).", "BoltzTraP2, band interpolation and Boltzmann transport (24 atoms, 20 bands, 196 irreducible k-points): 5 s on 4 vCPUs (AMD EPYC).", "BoltzTraP2, band interpolation and search for valleys (24 atoms, 20 bands, 196 irreducible k-points): 2 s on 4 vCPUs (AMD EPYC).", "Together these used 36 vCPU-minutes."]}}